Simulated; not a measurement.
{"formula": "Bi5Sb3", "space_group": "Cm", "property": "band gap", "method": {"name": "HSE06, without phonons or spin–orbit coupling, but for the values that name the coupling", "program": "dft", "known_error": "In our tests HSE06 closed several narrow gaps, of up to 0.3 eV, and an optical one of 0.75 eV. A zero can also be false where the real crystal has a lower symmetry."}, "caution": "The crystal's structure or ground state is in some doubt; see the notes after the results.", "structure": {"cell": {"a": 9.416, "b": 8.91, "c": 7.711, "beta": 123.11}, "sites": [["Bi", "2a", 0, 0, 0], ["Bi", "2a", 0.2055, 0, 0.4756], ["Bi", "2a", 0.5049, 0, 0.0134], ["Bi", "4b", 0.0025, 0.2528, 0.5104], ["Sb", "2a", 0.7014, 0, 0.4772], ["Sb", "4b", 0.2001, 0.2506, 0.9743]], "relaxed_in": "r²SCAN+rVV10", "starting_structure": "a guess, made by putting other elements into another crystal's structure, and relaxing or resizing it with learned potentials"}, "values": {"band_gap_eV": 0.0, "band_gap_with_spin_orbit_eV": 0.0}, "ground_state": {"method": "r²SCAN+rVV10", "program": "dft", "energy_above_hull_meV_per_atom": 7, "band_gap_eV": 0.0, "band_gap_with_spin_orbit_eV": 0.0, "magnetic_order": "none"}, "notes_on_the_results": {"notes": ["The valence and conduction bands overlap, by at least 0.13 eV.", "When HSE06 is made self-consistent with spin–orbit coupling, any gap is still under 0.05 eV.", "The remaining notes are on the crystal's structure and ground state.", "The ground state's bands, in r²SCAN+rVV10, touch or overlap only slightly, and that functional can close a real gap."]}, "run_times": {"this_property": ["HSE06 single point with band energies (8 atoms, 60 k-points, bands at 12 k-points): 39 s on 16 vCPUs (AMD EPYC).", "HSE06+SOC single point with band energies (8 atoms, 60 k-points, bands at 3 k-points): 3.4 min on 32 vCPUs (AMD EPYC).", "Together these used 2.0 vCPU-hours."]}}